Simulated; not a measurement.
{"formula": "SrHf(AsO4)2", "space_group": "C2/m", "property": "Bader charges", "method": {"name": "r²SCAN, with Bader's analysis of the density", "program": "our DFT code", "known_error": "In our tests on over 100 crystals, our DFT code's and VASP's mean charges of an element differed by 0.01 e in the median, and by about 0.3 e at most, in perchlorates, where our DFT code's match a calculation with all the electrons."}, "notes": ["Sites are numbered by element in the order of the structure's list, and are given only where an element's atoms differ by 0.05 e or more.", "A Bader charge is not an oxidation state: in a salt it's usually smaller, and in an alloy it also counts how the atoms share the space.", "Our own script averages the atoms' charges, and gives any maximum of the density on a bond between two like atoms of a non-metal or metalloid to those atoms.", "The values leave out spin–orbit coupling.", "The remaining notes are on the crystal's structure and ground state.", "The gap in r²SCAN is typically 20 to 30% too narrow, by our tests."], "values": {"mean_charges_e": {"Sr": 1.72, "Hf": 2.81, "As": 2.86, "O": -1.28}, "charges_of_unlike_sites_e": {"O1": -1.26, "O2": -1.26, "O3": -1.31}, "mean_basin_volumes_Å3": {"Sr": 18.2, "Hf": 9.9, "As": 7.8, "O": 16.5}}, "structure": {"cell": {"a": 8.433, "b": 5.583, "c": 7.578, "beta": 92.24}, "sites": [["Sr", "2a", 0, 0, 0], ["Hf", "2c", 0, 0, 0.5], ["As", "4i", 0.3667, 0, 0.7268], ["O", "4i", 0.2374, 0, 0.5525], ["O", "4i", 0.2939, 0, 0.9258], ["O", "8j", 0.0193, 0.2503, 0.296]], "relaxed_in": "r²SCAN", "starting_structure": "a calculated one, made by putting other elements into a structure from the Materials Project or the Crystallography Open Database and relaxing it with the learned potential PET-OMat"}, "ground_state": {"method": "r²SCAN", "program": "our DFT code", "energy_above_hull_meV_per_atom": 7, "magnetic_order": "none"}, "run_times": {"this_property": ["Our DFT code, r²SCAN single point with Bader charges (12 atoms, 240 k-points): 21 s on 4 vCPUs (AMD EPYC)."]}}